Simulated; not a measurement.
{"material": "amorphous Hf₅₅Si₄₅ oxynitride with 8% N", "family": "amorphous high-κ oxides", "design": {"base": "Hf", "second": "Si", "second_percent": 45, "third": null, "third_percent": 0, "fourth": null, "fourth_percent": 0, "nitrogen": 8}, "nominal_atomic_percent": {"Hf": 18.82, "N": 5.26, "O": 60.53, "Si": 15.39}, "method": "One cell of this glass, which learned potentials quenched from the melt and DFT then relaxed. One cell's values scatter about the glass's. Springs kept the hot anions from pairing. So fast a quench leaves more disorder than a real glass has, and the composition may really crystallise or unmix. VASP then calculated the cells in r²SCAN+rVV10 at one k-point, without spin. A cell counts as relaxed if no force is over 0.15 eV/Å. A learned potential proposes how the ions follow a strain or a field, and directions in which it slides are pinned. That can leave one cell's modulus a fifth too high. The moduli are Voigt's averages, an upper bound. Neighbours are counted within 1.32 times the cation's usual distance to its three nearest anions, and their means are over the cations. The mean bond length averages each kind of bond's median. The formation energy is from the elements' crystals and molecules, whose runs had their own cutoff and k-meshes, with no correction. The electrons' responses are plain r²SCAN's. The spectrum is of independent electrons on a finer mesh, with the empty bands raised by HSE06's shift. Tauc's line is fitted where α is 30,000 to 200,000 per cm, and no gap is given where it ends well below the cells' lowest transitions. The index is at 633 nm, from ε∞ in a finite field, with that spectrum's dispersion.", "check_against_measurements": {"summary": "Against measurements on dense films and bulk glasses of oxides and oxynitrides, this method's mean error, and its root-mean-square error in a change, were: density 1% low and 5% (45 cases); Young's modulus 18% low and 21% (29 cases); index 1% high and 3% (34 cases); dielectric constant κ 3% low and 37% (76 cases); Tauc gap 13% low and 23% (31 cases, and 1 with no value). Over amorphous materials of all sorts, they were 1% high and 2% for 50 bond lengths, and 1% high and 13% for 53 coordination numbers. No formation energy or thermal conductivity was compared.", "properties": {"density": {"bar": "met", "least_change_taken_as_resolved": "12%"}, "Young's modulus": {"bar": "missed, with an error in a change of 21% (23% among films), against a bar of 11% and 64% for predicting no change", "least_change_taken_as_resolved": "26%"}, "refractive index": {"bar": "missed, with an error in a change of 4.1% among films, against a bar of 3.5% and 19% for predicting no change", "least_change_taken_as_resolved": "7%"}, "dielectric constant κ": {"bar": "missed, with an error in a change of 37% (45% among films), against a bar of 15% and 90% for predicting no change", "least_change_taken_as_resolved": "57%"}, "Tauc gap": {"bar": "missed, with an error in a change of 23%, against a bar of 9% and 39% for predicting no change", "least_change_taken_as_resolved": "26%"}, "mean bond length": {"bar": "missed, with an error in a change of 2.7% among films, against a bar of 2% and 22% for predicting no change", "least_change_taken_as_resolved": "4%"}, "mean coordination number": {"bar": "missed, with an error in a change of 13% (15% among films), against a bar of 10% and 69% for predicting no change", "least_change_taken_as_resolved": "17%"}}}, "atoms_in_the_cell": {"Hf": 19, "N": 6, "O": 61, "Si": 16}, "density_g_per_cm3": 6.348, "youngs_modulus_gpa": 115.183, "mean_coordination": 5.114, "mean_bond_length_angstrom": 1.93, "formation_energy_ev_per_atom": -3.136, "bulk_modulus_gpa": 79.738, "shear_modulus_gpa": 45.735, "failures": [], "structure_from_the_learned_potential": {"cubic_cell_side_angstrom": 10.925, "positions_angstrom": {"Hf": [[3.273, 10.762, 2.993], [4.047, 5.193, 9.613], [7.173, 4.28, 9.285], [3.564, 10.517, 10.27], [7.987, 4.113, 3.934], [8.733, 7.605, 4.24], [4.914, 6.047, 6.388], [4.277, 7.623, 3.381], [7.886, 8.252, 8.305], [1.857, 6.07, 1.725], [6.626, 1.032, 0.24], [5.681, 1.623, 5.306], [10.763, 8.01, 10.29], [0.057, 8.197, 6.325], [10.681, 9.322, 2.401], [7.03, 10.028, 2.94], [0.394, 0.345, 4.721], [0.064, 0.973, 10.598], [0.765, 5.048, 9.32]], "N": [[2.919, 3.721, 8.591], [2.14, 1.007, 9.924], [9.078, 7.363, 6.331], [10.614, 8.638, 4.367], [6.697, 4.747, 2.387], [3.301, 4.791, 6.009]], "O": [[0.551, 7.638, 1.385], [1.19, 4.192, 2.095], [10.873, 1.859, 1.564], [1.852, 2.513, 6.531], [4.115, 7.738, 5.611], [2.328, 6.19, 3.727], [8.878, 1.169, 0.48], [3.623, 6.978, 1.683], [4.051, 3.959, 2.426], [3.45, 3.281, 0.018], [8.052, 5.034, 10.905], [4.631, 10.077, 5.946], [2.199, 10.719, 5.38], [3.706, 6.728, 8.179], [6.423, 8.16, 9.672], [7.704, 2.364, 5.552], [8.961, 4.511, 6.005], [8.055, 6.025, 8.23], [0.777, 4.407, 5.043], [4.962, 1.554, 1.308], [10.908, 9.964, 0.295], [8.745, 8.275, 10.422], [10.215, 0.741, 8.811], [5.398, 0.109, 9.915], [4.964, 5.854, 4.118], [6.888, 7.17, 1.202], [8.973, 5.815, 3.642], [4.518, 2.372, 6.709], [5.093, 9.504, 2.919], [0.808, 2.121, 3.981], [10.425, 6.077, 10.328], [6.939, 9.796, 0.846], [8.155, 10.218, 7.91], [2.854, 8.833, 9.532], [10.238, 8.925, 8.404], [2.259, 8.839, 6.999], [9.016, 2.881, 2.888], [5.897, 3.456, 4.364], [5.511, 4.937, 8.142], [6.394, 8.404, 6.978], [8.32, 3.11, 8.111], [1.105, 7.167, 8.679], [4.456, 1.145, 3.924], [6.825, 10.699, 5.088], [6.879, 5.778, 5.811], [10.229, 2.317, 6.201], [5.586, 5.258, 10.831], [0.809, 3.165, 10.161], [3.24, 10.124, 1.17], [7.373, 0.991, 2.366], [1.197, 10.583, 2.954], [0.179, 4.365, 7.58], [9.658, 0.227, 3.158], [8.643, 8.801, 2.566], [10.452, 10.41, 6.434], [1.256, 6.698, 6.03], [6.557, 2.672, 10.169], [6.721, 8.351, 4.438], [2.307, 5.693, 10.605], [2.516, 1.895, 2.071], [2.898, 8.953, 4.023]], "Si": [[1.956, 5.528, 5.173], [3.846, 2.661, 1.48], [6.864, 5.541, 0.932], [2.363, 2.651, 9.815], [7.211, 8.361, 0.139], [2.544, 7.863, 8.314], [3.163, 9.328, 5.657], [3.224, 3.328, 6.929], [0.53, 3.427, 6.31], [9.093, 1.437, 2.129], [9.739, 10.463, 7.902], [8.281, 5.895, 6.626], [8.758, 2.954, 6.604], [5.306, 4.509, 3.274], [1.054, 2.643, 2.483], [6.104, 9.324, 5.689]]}}, "structure_relaxed_by_dft": {"cubic_cell_side_angstrom": 10.863, "positions_angstrom": {"Hf": [[3.25, 10.738, 2.954], [4.03, 5.183, 9.58], [7.113, 4.201, 9.222], [3.404, 10.33, 10.171], [7.942, 4.078, 3.948], [8.704, 7.555, 4.2], [4.971, 6.103, 6.378], [4.212, 7.584, 3.335], [7.887, 8.141, 8.279], [1.852, 6.062, 1.667], [6.507, 0.956, 0.209], [5.66, 1.601, 5.307], [0.006, 8.044, 10.199], [0.074, 8.193, 6.285], [10.634, 9.298, 2.377], [7.005, 9.972, 2.934], [0.353, 0.392, 4.713], [0.004, 1.026, 10.511], [0.686, 5.007, 9.289]], "N": [[2.905, 3.72, 8.547], [2.112, 0.986, 9.863], [9.063, 7.313, 6.311], [10.553, 8.59, 4.328], [6.666, 4.661, 2.38], [3.347, 4.826, 5.99]], "O": [[0.624, 7.664, 1.38], [1.16, 4.2, 2.051], [10.774, 1.855, 1.544], [1.906, 2.528, 6.444], [4.079, 7.736, 5.577], [2.388, 6.191, 3.66], [8.768, 1.179, 0.449], [3.646, 6.928, 1.596], [4.009, 3.953, 2.447], [3.415, 3.289, 0.028], [8.053, 4.87, 10.842], [4.621, 10.049, 5.954], [2.133, 10.666, 5.412], [3.708, 6.794, 8.226], [6.421, 8.012, 9.637], [7.691, 2.329, 5.504], [8.979, 4.443, 5.967], [8.064, 5.92, 8.195], [0.816, 4.456, 5.007], [4.901, 1.528, 1.319], [10.842, 9.963, 0.281], [8.761, 8.266, 10.327], [10.089, 0.791, 8.721], [5.25, 10.841, 9.871], [4.998, 5.876, 4.101], [6.964, 7.07, 1.205], [8.951, 5.76, 3.621], [4.544, 2.373, 6.729], [5.064, 9.46, 2.897], [0.775, 2.172, 3.967], [10.406, 6.124, 10.357], [6.909, 9.711, 0.838], [8.062, 10.111, 7.857], [2.301, 8.673, 9.635], [10.229, 8.922, 8.342], [2.287, 8.853, 7.053], [8.959, 2.876, 2.87], [5.847, 3.44, 4.387], [5.476, 4.95, 8.095], [6.327, 8.251, 6.956], [8.296, 3.043, 8.063], [0.989, 6.985, 8.443], [4.412, 1.158, 3.94], [6.812, 10.634, 5.1], [6.906, 5.701, 5.771], [10.226, 2.263, 6.126], [5.604, 5.181, 10.766], [0.788, 3.122, 10.116], [3.174, 10.029, 1.15], [7.286, 0.999, 2.347], [1.181, 10.576, 2.96], [0.172, 4.29, 7.53], [9.562, 0.242, 3.145], [8.61, 8.75, 2.532], [10.311, 10.362, 6.359], [1.358, 6.778, 5.919], [6.43, 2.56, 10.005], [6.718, 8.312, 4.435], [2.258, 5.693, 10.497], [2.472, 1.894, 2.06], [2.874, 8.952, 4.003]], "Si": [[2.021, 5.55, 5.127], [3.806, 2.662, 1.487], [6.886, 5.445, 0.933], [2.352, 2.63, 9.749], [7.247, 8.277, 0.146], [2.415, 7.766, 8.286], [3.141, 9.304, 5.651], [3.256, 3.353, 6.892], [0.568, 3.415, 6.226], [8.996, 1.442, 2.103], [9.642, 10.419, 7.839], [8.31, 5.824, 6.59], [8.758, 2.888, 6.563], [5.279, 4.494, 3.286], [1.012, 2.656, 2.459], [6.078, 9.255, 5.698]]}}, "run_times": ["melt and quench on the learned potential PET-MAD-S 1.6 (with VASP's single points, to correct its pressure), 6 runs (97 to 105 atoms): 4,619 to 5,558 s each on 4 vCPUs (AMD EPYC).", "r²SCAN+rVV10 relaxation in VASP, 6 runs (97 to 105 atoms): 255 to 1,857 s each on 16 vCPUs (AMD EPYC, Intel Xeon).", "r²SCAN response to a field in VASP, 4 runs (97 to 105 atoms): 588 to 2,606 s each on 16 vCPUs (AMD EPYC, Intel Xeon).", "r²SCAN response to a field in VASP (again, by damped steps, as the Born charges had missed their sum rule) (102 atoms): 1,831 s on 16 vCPUs (Intel Xeon).", "r²SCAN+rVV10 force constants in VASP, 4 runs (97 to 105 atoms): 350 to 653 s each on 16 vCPUs (AMD EPYC).", "r²SCAN+rVV10 elastic constants in VASP, 6 runs (97 to 105 atoms): 592 to 1,677 s each on 16 vCPUs (AMD EPYC, Intel Xeon).", "HSE06 levels in VASP, 4 runs (97 to 105 atoms): 115 to 307 s each on 16 vCPUs (AMD EPYC, Intel Xeon).", "r²SCAN optical spectrum in VASP, 4 runs (97 to 105 atoms): 279 to 493 s each on 16 vCPUs (AMD EPYC)."]}